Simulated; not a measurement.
{"formula": "TlMn3S5", "space_group": "P-1", "property": "electric field gradients and quadrupole couplings", "method": {"name": "r²SCAN", "program": "dft", "known_error": "In our tests on 74 crystals, none a known magnet or with a U, 83 quadrupole couplings lay typically 10% from the measured ones, but small ones can be far off, and in four salts with nearly degenerate d orbitals Fe's Mössbauer splittings were mostly 1.6 to 3 times too large."}, "notes": ["The gradients are for atoms at rest. Vzz is the tensor's principal value of largest size. A coupling is the size of eQVzz/h, for the isotope's tabulated quadrupole moment Q (Stone, IAEA, INDC(NDS)-0833, 2021). A site's number counts its element's sites in the structure's order.", "Spin–orbit coupling is left out, which can move the gradients at and beside Tl. In our tests it moved some heavy elements' by next to nothing, and Bi's in Bi₂Se₃ by over half.", "We haven't compared a gradient at Tl with measurement, so the known error doesn't cover it.", "The gradients are those of the magnetic state, whose order, uneven filling of the orbitals or slight distortion can give a site a gradient or an asymmetry that the structure's symmetry forbids. Where it makes a site's atoms differ, the largest is given. An NQR line leaves out the hyperfine field of that order, which would split it.", "The remaining notes are on the crystal's structure and ground state.", "Without a U, r²SCAN can turn an insulating sulfide or selenide with moments into a metal, as r²SCAN did GaV₄S₈ in our tests, though most such metals had no gap in HSE06 either.", "r²SCAN can give a metal moments that are too large, or that the real one lacks, and can choose the wrong order.", "r²SCAN's large moments on Mn made several metals' volumes over 5% too large in our tests."], "caution": "Some of these results are doubtful; see the notes after them.", "structure": {"cell": {"a": 3.579, "b": 10.014, "c": 10.785, "alpha": 106.81, "beta": 97.05, "gamma": 98.84}, "sites": [["Tl", "2i", 0.0473, 0.8375, 0.3215], ["Mn", "1a", 0, 0, 0], ["Mn", "1h", 0.5, 0.5, 0.5], ["Mn", "2i", 0.2148, 0.7569, 0.7243], ["Mn", "2i", 0.2542, 0.5593, 0.8919], ["S", "2i", 0.0994, 0.504, 0.6552], ["S", "2i", 0.1251, 0.2642, 0.1018], ["S", "2i", 0.3701, 0.2413, 0.4245], ["S", "2i", 0.3705, 0.6135, 0.1229], ["S", "2i", 0.4345, 0.0003, 0.8468]], "relaxed_in": "r²SCAN", "starting_structure": "a calculated one from the Open Quantum Materials Database"}, "values": {"sites": {"Tl": {"Vzz_1e21_V_per_m2": -3.89, "asymmetry": 0.37}, "Mn1": {"Vzz_1e21_V_per_m2": -1.95, "asymmetry": 0.69, "Vzz_axis": "at 74° to its shortest bond (to S)", "isotope": "55Mn", "quadrupole_coupling_size_MHz": 15.6, "highest_NQR_line_MHz": 4.34}, "Mn2": {"Vzz_1e21_V_per_m2": -1.02, "asymmetry": 0.31, "Vzz_axis": "towards a neighbouring S", "isotope": "55Mn", "quadrupole_coupling_size_MHz": 8.14, "highest_NQR_line_MHz": 2.4}, "Mn3": {"Vzz_1e21_V_per_m2": -0.72, "asymmetry": 0.88, "Vzz_axis": "at 79° to its shortest bond (to S)", "isotope": "55Mn", "quadrupole_coupling_size_MHz": 5.73, "highest_NQR_line_MHz": 1.55}, "Mn4": {"Vzz_1e21_V_per_m2": -1.08, "asymmetry": 0.6, "Vzz_axis": "towards a neighbouring S", "isotope": "55Mn", "quadrupole_coupling_size_MHz": 8.64, "highest_NQR_line_MHz": 2.44}, "S1": {"Vzz_1e21_V_per_m2": 3.6, "asymmetry": 0.58, "isotope": "33S", "quadrupole_coupling_size_MHz": 6.05, "highest_NQR_line_MHz": 3.19}, "S2": {"Vzz_1e21_V_per_m2": -6.84, "asymmetry": 0.25, "isotope": "33S", "quadrupole_coupling_size_MHz": 11.5, "highest_NQR_line_MHz": 5.8}, "S3": {"Vzz_1e21_V_per_m2": -2.98, "asymmetry": 0.26, "isotope": "33S", "quadrupole_coupling_size_MHz": 5.01, "highest_NQR_line_MHz": 2.53}, "S4": {"Vzz_1e21_V_per_m2": -2.31, "asymmetry": 0.65, "isotope": "33S", "quadrupole_coupling_size_MHz": 3.88, "highest_NQR_line_MHz": 2.08}, "S5": {"Vzz_1e21_V_per_m2": -2.38, "asymmetry": 0.55, "isotope": "33S", "quadrupole_coupling_size_MHz": 4.0, "highest_NQR_line_MHz": 2.1}}}, "ground_state": {"method": "r²SCAN", "program": "dft", "energy_above_hull_meV_per_atom": 0, "magnetic_order": "antiferromagnetic"}, "notes_on_the_results": {"notes": ["By Löwdin's projections, Mn1's d orbitals hold 5.34 electrons, and dxy + dx²−y² − (dxz + dyz)/2 − dz² is −0.12, with z along the axis of Vzz; Mn2's d orbitals hold 5.37 electrons, and dxy + dx²−y² − (dxz + dyz)/2 − dz² is −0.15, with z along the axis of Vzz; Mn4's d orbitals hold 5.38 electrons, and dxy + dx²−y² − (dxz + dyz)/2 − dz² is −0.01, with z along the axis of Vzz. These counts move charge from anions to cations, so they compare only between sites with like neighbours, and to about 0.03 electron. A positive imbalance makes Vzz more positive, but uneven p orbitals, which aren't counted, often outweigh it.", "At Tl, S1, S2, S3, S4 and S5, a coarser mesh of k-points may change the gradient by up to a quarter, or by 0.04 × 10²¹ V/m² where it is small.", "Where the asymmetry is near 1, Vzz's sign and axis say little.", "The remaining notes are on the crystal's structure and ground state.", "The crystal's relaxation began in space group C2/m with 18 atoms in the primitive cell, and didn't keep that symmetry.", "Against the structure on which the magnetic orders were first compared, the lowest one's relaxation strains the crystal by up to 3.2% and shifts atoms by up to 0.22 Å."]}, "run_times": {"this_property": ["r²SCAN single point with electric field gradients, 2 runs (36 atoms, spin-polarised): 97 s (80 k-points) and 3.1 min (140 k-points) on 16 vCPUs (Intel Xeon).", "r²SCAN single point (36 atoms, 160 k-points, spin-polarised): 3.5 min on 16 vCPUs (Intel Xeon).", "Together these used 2.2 vCPU-hours."]}}